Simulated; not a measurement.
{"property": "hyperfine couplings of a paramagnetic defect, as ESR and ENDOR would see them", "host": "rutile SnO₂", "formula": "SnO2", "defect": "Mo on a site of Sn", "symbol": "Mo_Sn", "charge": 1, "spin_S": "1/2", "method": "Every coupling is calculated by DFT, and not measured, in the plane-wave PAW program VASP 6.6.1 (a patched build), with the tensors as in Szász, Hornos, Marsman and Gali (Phys. Rev. B 88, 075202). Each is under its method's name: the screened hybrid HSE06; DD-PBE0, an unscreened hybrid with a share of 1/ε∞ = 0.243 of exact exchange (with ε∞ from r²SCAN in our DFT code); the meta-GGA r²SCAN; or the GGA PBEsol. With less exact exchange a trapped carrier tends to spread further. The cell has 120 sites, on r²SCAN's lattice from our DFT code, with the Γ point alone, a cutoff of 400 eV and the PAW files Mo_sv_GW, O and Sn_d_GW. The starting structure and the spin came from an earlier search over sites, shapes and spins, in r²SCAN and HSE06 in our DFT code. HSE06 relaxed it at that spin, aiming at forces under 0.05 eV/Å. Each method was then made self-consistent at that one structure and spin, from HSE06's orbitals. The contact term includes VASP's perturbative term for the core's polarisation at Mo and O, which VASP finds with a GGA's potential in every method. It leaves out the frozen core's polarisation at Sn. The calculation is scalar-relativistic, with no spin–orbit coupling, and so has no g shift and no orbital term. It has no vibrations either. Nuclear spins, moments and abundances are from EasySpin's table, after Stone (IAEA INDC(NDS)-0658 and 0650).", "lab_check": "For transition-metal guests' own nuclei, the method missed its check against 28 measured couplings: HSE06's median error in a coupling's size was 39%, with 8 within 30%. DD-PBE0's was 39%, r²SCAN's 51% and PBEsol's 48%. Even the 16 d³ and d⁵ ions of V to Fe, which have little orbital moment, were all too small in size in HSE06, by 30 to 57%. The 5 d⁷ and d⁸ ions of Co, Ni and Cu, whose orbital term is left out, were all too large, by 15 to 216%. For nuclei other than transition-metal guests' own, the method passed its check against 73 measured couplings of 45 centres: HSE06's median error in a coupling's size was 7%, with 65 within 30%. DD-PBE0's was 7%, r²SCAN's 10% and PBEsol's 19%. HSE06's median error in 16 measured quadrupole couplings' sizes was 8%, and 58 of 71 centres had the point group of their source's model. Signs weren't checked, and many of the measured values were read from abstracts or from others' tables. Another 8 measured centres have no finished calculation.", "known_error": "In tests in HSE06 on a few centres, the largest coupling of the atom with the most spin changed by up to 7% in a cell twice as large (5 centres, in SiC, AlN, Si₃N₄ and HfO₂), by up to 3% with a higher cutoff and finer grids (9 centres), and by under 1% when relaxed further (10). In the first two of those tests, weaker couplings changed by up to 11% and 6%. All of those were at the Γ point. For five more centres in smaller cells of InGaZnO₄, In₂O₃ and ZnO, three of them at a mean-value point, the higher cutoff and finer grids changed none by over 4%. In narrower gaps the spin reaches further, and the errors are larger: for Se⁺ in Si, in PBEsol, 512 sites on a mesh changed the nearest Si's coupling by about 20%, and a weaker one by over a factor of two. Each PAW file was tested on a few small radicals or free ions, against all-electron X2C in PySCF in the same functional, with the coupling's operator by our own code. Each isotope below has VASP's error in a for the worst test with s-like spin, and for the worst with pure p or d spin, whose a comes from polarisation alone, where there was such a test. Those errors are percentages of the all-electron HSE06 value, and a positive one lies on the side away from zero. With p or d spin, much of r²SCAN's and PBEsol's difference from HSE06 in a is this error in the core's treatment, so b and the atoms' spins compare the functionals more fairly. The field gradients weren't tested in that way. Quadrupole couplings of B, Zn, Ga, Ge and In may be somewhat off. Searching 47 defects again, with three times the random moves, found a state that was over 0.1 eV lower at 5 of their 154 stable charges (3%), all in oxides.", "definitions": "Couplings are for H = S·A·I, with the state's whole spin S, and include the sign of the isotope's magnetic moment. The isotropic part a is the contact term. The axial part b is half of the dipolar principal value of largest size, so an axial tensor has a + 2b along its axis and a − b across it. At g = 2, 28.0 MHz splits a line by 1 mT. Vzz is the electric field gradient's principal value of largest size, and η is |Vxx − Vyy|/|Vzz|. In the methods other than HSE06, b and Vzz are from the principal values whose axes lie nearest to HSE06's. An atom's spin is the net spin, in electrons, of all the space that is nearer to it than to any other atom, so a vacancy's is shared among its neighbours. The parts by angular momentum are those within its PAW sphere, which misses much of a diffuse orbital and can take in some of a neighbour's. Places are in Å from the defect's middle. They and the axes are in the Cartesian frame of the primitive cell below. A small v is a vacancy.", "notes": ["Spin lies in the d shell of Mo. Except in high-spin d⁵ and octahedral d³, the missing orbital term can change its couplings by up to a factor of three, or even their sign."], "structure_in_HSE06": {"in_words": "One Mo lies on a 6-fold site of Sn, with 6 O at 1.94 to 1.99 Å.", "atoms_as_element_x_y_z_spin": ["Mo 0.00 0.00 0.00 0.83", "O -1.37 -1.37 0.00 -0.01", "O 1.38 1.38 0.00 -0.01", "O -0.89 0.89 -1.53 0.02", "O 0.89 -0.89 -1.53 0.02", "O -0.89 0.89 1.53 0.02", "O 0.90 -0.89 1.53 0.02"]}, "spin_on_all_atoms_by_element": {"HSE06": {"Mo": 0.83, "O": 0.11, "Sn": 0.05}, "DD-PBE0": {"Mo": 0.83, "O": 0.12, "Sn": 0.05}, "r²SCAN": {"Mo": 0.81, "O": 0.12, "Sn": 0.07}, "PBEsol": {"Mo": 0.69, "O": 0.19, "Sn": 0.12}}, "isotopes": {"⁹⁵Mo": {"I": "5/2", "γ/2π_MHz/T": -2.788, "Q_barn": -0.022, "natural_abundance_percent": 15.92, "tests_on_radicals": {"with pure d spin": {"all_electron_a_in_HSE06_MHz": 182, "VASP's_error_percent": {"HSE06": -7, "r²SCAN": -14, "PBEsol": -7}}}}, "¹¹⁹Sn": {"I": "1/2", "γ/2π_MHz/T": -15.966, "natural_abundance_percent": 8.59, "tests_on_radicals": {"with s-like spin": {"all_electron_a_in_HSE06_MHz": -4108, "VASP's_error_percent": {"HSE06": -2, "r²SCAN": -3, "PBEsol": 4}}, "with pure p spin": {"all_electron_a_in_HSE06_MHz": -1134, "VASP's_error_percent": {"HSE06": -9, "r²SCAN": -22, "PBEsol": 8}}, "VASP's_error_in_b_in_HSE06_percent": 0}}, "¹⁷O": {"I": "5/2", "γ/2π_MHz/T": -5.774, "Q_barn": -0.0256, "natural_abundance_percent": 0.038, "tests_on_radicals": {"with s-like spin": {"all_electron_a_in_HSE06_MHz": -275, "VASP's_error_percent": {"HSE06": 3, "r²SCAN": 15, "PBEsol": 6}}, "with pure p spin": {"all_electron_a_in_HSE06_MHz": -58.8, "VASP's_error_percent": {"HSE06": 5, "r²SCAN": 69, "PBEsol": 19}}, "VASP's_error_in_b_in_HSE06_percent": 2}}}, "about_the_shells": "No symmetry was imposed on the runs. The approximate point group has those of the crystal's operations that keep the nearby atoms within 0.07 Å (0.2 Å in a flexible network, if its bonds match), and the main spins and their couplings within 15%, in HSE06 or on a mesh if one was run. Spins and tensors are averaged over it, since the supercell and its k-point often have less symmetry than the defect. Where they split like nuclei by more than that, the group found is too low. A shell is the nuclei of one element that lie about as far from the defect's middle and whose principal values match within about 5% of the largest, by symmetry or by chance. Its values are their mean, and its place, neighbours and axis are those of one of them. Only the defect's own atoms, those with the most spin and the most strongly coupled are given, and none that lies nearly as close to the defect's image in the next cell. The values are for one frozen structure, whose spin can be gathered on fewer atoms than ESR finds. A real centre that hops or tunnels between like distortions shows their average, and one on another of the host's sites may differ.", "approximate_point_group": "D2h", "shells": [{"nucleus": "⁹⁵Mo", "count": 1, "role": "the defect's own and the one with the most spin in HSE06", "place_Å": "0.00 0.00 0.00", "neighbours": "6 O at 1.94 to 1.99 Å", "spin_on_each_atom": {"HSE06": 0.831, "DD-PBE0": 0.829, "r²SCAN": 0.814, "PBEsol": 0.689}, "spin_in_its_sphere_in_HSE06": {"s": 0.005, "d": 0.773, "f": 0.001}, "isotropic_a_MHz": {"HSE06": 64.4, "DD-PBE0": 67.5, "r²SCAN": 53.0}, "core's_part_of_a_in_HSE06_MHz": 19.1, "axial_b_MHz": {"HSE06": 34.4, "DD-PBE0": 34.3, "r²SCAN": 30.8, "PBEsol": 28.6}, "principal_values_in_HSE06_MHz": [133, 36.9, 23.2], "axis_of_b_in_HSE06": "0.71 0.71 0.00", "quadrupole_coupling_eQVzz/h_MHz": {"HSE06": -5.17, "DD-PBE0": -5.14, "r²SCAN": -4.55, "PBEsol": -3.21}, "η_in_HSE06": 0.96}, {"nucleus": "¹¹⁹Sn", "count": 2, "place_Å": "0.00 0.00 3.21", "from_the_nearest_atom_with_the_most_spin_Å": 3.21, "neighbours": "6 O at 2.05 to 2.10 Å", "spin_on_each_atom": {"HSE06": 0.018, "DD-PBE0": 0.018, "r²SCAN": 0.021, "PBEsol": 0.03}, "spin_in_its_sphere_in_HSE06": {"s": 0.019, "p": 0.008, "d": 0.002, "f": 0.001}, "isotropic_a_MHz": {"HSE06": -889, "DD-PBE0": -893, "r²SCAN": -1235, "PBEsol": -1839}, "axial_b_MHz": {"HSE06": -14.9, "DD-PBE0": -15.0, "r²SCAN": -14.4, "PBEsol": -14.5}, "principal_values_in_HSE06_MHz": [-919, -877, -871], "axis_of_b_in_HSE06": "0.00 0.00 1.00"}, {"nucleus": "¹¹⁹Sn", "count": 4, "place_Å": "2.39 -2.38 1.60", "from_the_nearest_atom_with_the_most_spin_Å": 3.73, "neighbours": "6 O at 2.06 to 2.11 Å", "spin_on_each_atom": {"HSE06": 0.004, "DD-PBE0": 0.004, "r²SCAN": 0.004, "PBEsol": 0.002}, "spin_in_its_sphere_in_HSE06": {"s": 0.003, "p": 0.002, "d": 0.001}, "isotropic_a_MHz": {"HSE06": -135, "DD-PBE0": -135, "r²SCAN": -165, "PBEsol": -34.9}, "axial_b_MHz": {"HSE06": -5.09, "DD-PBE0": -5.11, "r²SCAN": -5.23, "PBEsol": -5.11}, "principal_values_in_HSE06_MHz": [-145, -130, -129], "axis_of_b_in_HSE06": "0.70 -0.70 0.14"}, {"nucleus": "¹⁷O", "count": 4, "place_Å": "0.90 -0.89 1.53", "from_the_nearest_atom_with_the_most_spin_Å": 1.99, "neighbours": "1 Mo at 1.99 Å and 2 Sn at 2.10 to 2.11 Å", "spin_on_each_atom": {"HSE06": 0.024, "DD-PBE0": 0.024, "r²SCAN": 0.024, "PBEsol": 0.025}, "spin_in_its_sphere_in_HSE06": {"s": -0.001, "p": -0.006}, "isotropic_a_MHz": {"HSE06": 3.25, "DD-PBE0": 3.12, "r²SCAN": -1.36, "PBEsol": -3.8}, "core's_part_of_a_in_HSE06_MHz": -0.77, "axial_b_MHz": {"HSE06": -3.5, "DD-PBE0": -3.48, "r²SCAN": -3.22, "PBEsol": -2.88}, "principal_values_in_HSE06_MHz": [8.68, 4.81, -3.75], "axis_of_b_in_HSE06": "0.64 -0.64 -0.44", "quadrupole_coupling_eQVzz/h_MHz": {"HSE06": 3.77, "DD-PBE0": 3.75, "r²SCAN": 3.47, "PBEsol": 3.51}, "η_in_HSE06": 0.21}, {"nucleus": "¹⁷O", "count": 4, "place_Å": "1.45 1.46 3.19", "from_the_nearest_atom_with_the_most_spin_Å": 3.8, "neighbours": "3 Sn at 2.05 to 2.08 Å", "spin_on_each_atom": {"HSE06": 0.006, "DD-PBE0": 0.006, "r²SCAN": 0.007, "PBEsol": 0.009}, "spin_in_its_sphere_in_HSE06": {"s": 0.001, "p": 0.005}, "isotropic_a_MHz": {"HSE06": -6.32, "DD-PBE0": -6.32, "r²SCAN": -8.54, "PBEsol": -19.5}, "core's_part_of_a_in_HSE06_MHz": 0.74, "axial_b_MHz": {"HSE06": -1.1, "DD-PBE0": -1.11, "r²SCAN": -1.22, "PBEsol": -1.05}, "principal_values_in_HSE06_MHz": [-8.52, -5.34, -5.11], "axis_of_b_in_HSE06": "0.70 0.70 0.12", "quadrupole_coupling_eQVzz/h_MHz": {"HSE06": 6.71, "DD-PBE0": 6.69, "r²SCAN": 6.45, "PBEsol": 6.63}, "η_in_HSE06": 0.14}, {"nucleus": "¹⁷O", "count": 2, "place_Å": "1.38 1.38 0.00", "from_the_nearest_atom_with_the_most_spin_Å": 1.95, "neighbours": "1 Mo at 1.95 Å and 2 Sn at 2.15 Å", "spin_on_each_atom": {"HSE06": -0.011, "DD-PBE0": -0.01, "r²SCAN": -0.012, "PBEsol": -0.006}, "spin_in_its_sphere_in_HSE06": {"s": -0.001, "p": -0.017}, "isotropic_a_MHz": {"HSE06": 2.68, "DD-PBE0": 2.63, "r²SCAN": 2.67, "PBEsol": -0.74}, "core's_part_of_a_in_HSE06_MHz": -2.67, "axial_b_MHz": {"HSE06": 1.51, "DD-PBE0": 1.48, "r²SCAN": 1.51, "PBEsol": 1.44}, "principal_values_in_HSE06_MHz": [5.71, 1.94, 0.4], "axis_of_b_in_HSE06": "0.71 -0.71 0.00", "quadrupole_coupling_eQVzz/h_MHz": {"HSE06": 3.81, "DD-PBE0": 3.79, "r²SCAN": 3.53, "PBEsol": 3.45}, "η_in_HSE06": 0.01}, {"nucleus": "¹⁷O", "count": 4, "place_Å": "1.46 -3.30 0.00", "from_the_nearest_atom_with_the_most_spin_Å": 3.61, "neighbours": "3 Sn at 2.06 Å", "spin_on_each_atom": {"HSE06": 0.001, "DD-PBE0": 0.001, "r²SCAN": 0.001, "PBEsol": 0.001}, "isotropic_a_MHz": {"HSE06": -0.9, "DD-PBE0": -0.9, "r²SCAN": -0.84, "PBEsol": 0.01}, "core's_part_of_a_in_HSE06_MHz": 0.01, "axial_b_MHz": {"HSE06": 0.22, "DD-PBE0": 0.22, "r²SCAN": 0.21, "PBEsol": 0.17}, "principal_values_in_HSE06_MHz": [-1.2, -1.03, -0.46], "axis_of_b_in_HSE06": "0.00 0.00 1.00", "quadrupole_coupling_eQVzz/h_MHz": {"HSE06": 6.7, "DD-PBE0": 6.68, "r²SCAN": 6.44, "PBEsol": 6.59}, "η_in_HSE06": 0.09}, {"nucleus": "¹⁷O", "count": 4, "place_Å": "-0.92 0.92 4.80", "from_the_nearest_atom_with_the_most_spin_Å": 4.97, "neighbours": "3 Sn at 2.06 to 2.07 Å", "spin_on_each_atom": {"HSE06": 0.001, "DD-PBE0": 0.001, "r²SCAN": 0.002, "PBEsol": 0.003}, "spin_in_its_sphere_in_HSE06": {"p": 0.001}, "isotropic_a_MHz": {"HSE06": -0.48, "DD-PBE0": -0.48, "r²SCAN": -1.34, "PBEsol": -7.26}, "core's_part_of_a_in_HSE06_MHz": 0.1, "axial_b_MHz": {"HSE06": -0.24, "DD-PBE0": -0.24, "r²SCAN": -0.31, "PBEsol": -0.36}, "principal_values_in_HSE06_MHz": [-0.96, -0.26, -0.21], "axis_of_b_in_HSE06": "-0.39 0.39 0.84", "quadrupole_coupling_eQVzz/h_MHz": {"HSE06": 6.67, "DD-PBE0": 6.65, "r²SCAN": 6.4, "PBEsol": 6.54}, "η_in_HSE06": 0.07}], "agreement_between_methods": {"about": "Each is against HSE06. The overlap is 1 − Σ|s − s′|/Σ(|s| + |s′|) over all atoms, and is 1 where their spins are the same. The counts and the mean are over the shells above that have a principal value of 5 MHz or more in HSE06, and the mean is of the changes' sizes, in the principal value whose axis lies nearest to that of HSE06's largest. DD-PBE0 has nearly HSE06's share of exact exchange in this host, so their agreement is little test.", "DD-PBE0": {"overlap_of_the_atoms'_spins": 1.0, "shells_with_the_same_sign_of_a": "6 of 6", "same_strongest_shell": true, "mean_change_in_the_largest_principal_value_percent": 1}, "r²SCAN": {"overlap_of_the_atoms'_spins": 0.98, "shells_with_the_same_sign_of_a": "5 of 6", "same_strongest_shell": true, "mean_change_in_the_largest_principal_value_percent": 25}, "PBEsol": {"overlap_of_the_atoms'_spins": 0.86, "shells_with_the_same_sign_of_a": "4 of 6", "same_strongest_shell": true, "mean_change_in_the_largest_principal_value_percent": 88}}, "host_crystal": {"space_group": "P4_2/mnm", "primitive_cell_Å": ["0.0000 0.0000 3.2007", "4.7596 0.0000 0.0000", "0.0000 4.7596 0.0000"], "supercell_matrix": [[-2, 2, -1], [2, -1, -2], [-2, -2, 1]], "nearest_image_Å": 12.4}, "run_times": ["a rough start in PBEsol or PBEsol+U, an HSE06 relaxation, and the couplings in HSE06 and then in the three other methods, in VASP (120 atoms): 4,335 s on 16 vCPUs (AMD EPYC)."]}